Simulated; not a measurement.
{"formula": "SrAgSi", "space_group": "I-4m2", "property": "relaxed structure and formation energy", "method": {"name": "r²SCAN", "program": "dft", "known_error": "On alloys and other crystals with few anions or none in our tests, it missed measured formation enthalpies by 0.05 eV per atom and volumes by 1.5% on average. Its competing phases and elements may have used any of our builds. Put on one zero, their energies agreed within 0.13 meV per atom in nine of ten, but about one magnetic run in fifty ended in another state."}, "notes": ["A learned potential took the relaxation's first steps, and DFT finished it. No distortion of lower symmetry was looked for, except any that an order of spins or orbitals brings, so the crystal may be unstable against one.", "The hull is built from a list of measured and predicted phases of these elements, in the same method. Most of those were relaxed by a learned potential and then loosely by DFT, which in a few left the potential's cell as it was.", "In our tests the cohesive energies of 22 transition metals missed by 0.4 eV per atom on average, and a compound carries its elements' errors in proportion.", "The states at the Fermi level are averaged over about 0.1 eV.", "A label such as Sr1 counts that element's sites, in the structure's order.", "The formation energy is relative to fcc Sr (ferromagnetic in r²SCAN, unlike the real metal; the moments lower that metal by about 8 meV per Sr atom), fcc Ag and diamond Si."], "values": {"formation_energy_eV_per_atom": -0.363, "energy_above_hull_meV_per_atom": 88, "cohesive_energy_eV_per_atom": 3.47, "band_gap_eV": 0.0, "states_at_fermi_level_per_eV_per_atom": 0.74, "unenhanced_sommerfeld_coefficient_mJ_per_K2_per_mol_of_atoms": 1.74, "density_g_per_cm3": 4.92, "volume_Å3_per_atom": 25.13, "magnetic_order": "none", "dimensions_of_bonding": 3, "is_polar": false, "nearest_neighbours_Å": {"Si–Si": 2.33, "Ag–Si": 2.55, "Sr–Ag": 3.28}, "neighbours": {"Sr1": "8 Ag at 3.44 Å and 4 Si at 3.44 Å", "Sr2": "4 Ag at 3.28 Å and 8 Si at 3.36 Å", "Ag": "2 Si at 2.55 Å, 1 Ag at 2.77 Å and 6 Sr (2 at 3.28 and 4 at 3.44 Å)", "Si": "1 Si at 2.33 Å, 2 Ag at 2.55 Å and 6 Sr (4 at 3.36 and 2 at 3.44 Å)"}, "lowest_mixture_of_other_formulas": [{"formula": "Sr2AgSi3", "space_group": "Fmmm", "share_of_atoms": 0.667, "formation_energy_eV_per_atom": -0.532, "structure_is_by_analogy": true}, {"formula": "SrAg2", "space_group": "Imma", "share_of_atoms": 0.333, "formation_energy_eV_per_atom": -0.287, "structure_is_from": "the Materials Project"}], "energy_above_that_mixture_meV_per_atom": 88}, "structure": {"cell": {"a": 4.459, "c": 15.17}, "sites": [["Sr", "2a", 0, 0, 0], ["Sr", "2c", 0, 0.5, 0.25], ["Ag", "4e", 0, 0, 0.4088], ["Si", "4f", 0, 0.5, 0.6731]], "relaxed_in": "r²SCAN", "before_relaxation": {"source": "a calculated one from the Alexandria database", "space_group": "I-4m2", "cell": {"a": 4.478, "c": 15.302}, "sites": [["Sr", "2a", 0, 0, 0], ["Sr", "2c", 0, 0.5, 0.25], ["Ag", "4e", 0, 0, 0.4084], ["Si", "4f", 0, 0.5, 0.6736]]}}, "notes_on_the_results": {"notes": ["Another structure of this formula, one built by analogy with a form of SrCuSi, in space group P6_3/mmc, lies 6 meV per atom above the crystal.", "No lower state came from starting with parallel spins."]}, "run_times": {"relaxation_and_ground_state": ["The learned potential PET-MAD, first guess at the structure, which DFT may not use (6 atoms): 12 s on 4 vCPUs (Intel Xeon).", "r²SCAN single point, 5 runs (6 atoms): from 7 s (243 k-points, light settings) to 11 s (576 k-points) on 4 vCPUs (AMD EPYC), summing to 47 s.", "r²SCAN relaxation (6 atoms, 243 k-points, 6 steps): 13 s on 4 vCPUs (AMD EPYC).", "r²SCAN single point with band energies (6 atoms, 400 k-points, bands at 172 k-points): 17 s on 4 vCPUs (AMD EPYC).", "Together these used 5.9 vCPU-minutes."]}}